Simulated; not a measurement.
{"formula": "Ni3P", "space_group": "I-4", "property": "core-level shift in X-ray photoemission", "of": {"line": "Ni 2p", "reference": "NiAl, in space group 221"}, "method": {"name": "r²SCAN without spin–orbit coupling, with a core electron lifted to the Fermi level on one atom in a supercell of 48 atoms, and the valence electrons relaxed (ΔSCF). Our own script subtracts the reference crystal's result", "program": "VASP 6.6.1", "known_error": "In our tests on 43 lines of metals it missed the measured shifts by 0.3 eV on average, and Pd's and Pt's in intermetallics were about 0.6 too high."}, "notes": ["The sites of Ni are numbered as the structure lists them, and a value without a site is the mean over its atoms.", "A positive shift is a higher binding energy than the reference's. The initial-state part is from the level's depth in the ground state, and the screening part is positive where the hole is screened less well than in the reference. Satellites, vibrations and surfaces are left out.", "The level's depth is from the crystal's own cell, and the screening part from two runs of the supercell with the same settings, with the hole and without. There the hole's atom is a species of its own, and the others may have softer PAW files.", "The reference was calculated at its measured structure."], "values": {"binding_energy_from_the_fermi_level_eV": 852.54, "binding_energy_shift_eV": -0.26, "initial_state_part_eV": -0.09, "screening_part_eV": -0.17, "binding_energy_from_the_fermi_level_by_site_eV": {"Ni1": 852.78, "Ni2": 852.25, "Ni3": 852.59}, "binding_energy_shift_by_site_eV": {"Ni1": -0.02, "Ni2": -0.54, "Ni3": -0.21}, "initial_state_part_by_site_eV": {"Ni1": 0.11, "Ni2": -0.3, "Ni3": -0.08}, "screening_part_by_site_eV": {"Ni1": -0.13, "Ni2": -0.24, "Ni3": -0.12}, "counted_from": "the Fermi level", "reference_counted_from": "the Fermi level"}, "structure": {"cell": {"a": 8.866, "c": 4.328}, "sites": [["Ni", "8g", 0.0327, 0.1344, 0.2264], ["Ni", "8g", 0.0768, 0.6118, 0.0084], ["Ni", "8g", 0.1675, 0.7204, 0.4953], ["P", "8g", 0.0487, 0.2149, 0.7309]], "relaxed_in": "r²SCAN", "starting_structure": "a measured one from the Crystallography Open Database"}, "ground_state": {"method": "r²SCAN", "program": "our DFT code", "energy_above_hull_meV_per_atom": 0, "magnetic_order": "none"}, "run_times": {"this_property": ["VASP, r²SCAN ground state with its core levels, 2 runs: 33 s (2 atoms, 8,788 k-points) and 9.2 min (16 atoms, 648 k-points) on 16 vCPUs.", "VASP, r²SCAN ΔSCF core-level binding energy from a ground state and a core-hole run, 4 runs (4×4×4 k-mesh): from 3.7 min (32 atoms) to 67 min (48 atoms) on 16 vCPUs (AMD EPYC), summing to 3.1 h.", "Together these used 52 vCPU-hours.", "Its runs, timed or not, include those on its reference."]}}